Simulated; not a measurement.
{"property": "core-level binding energies and their shifts (XPS)", "surface": "bare Cu(111)", "species": "SiH2(NEt2)2 (bis(diethylamino)silane), adsorbed whole. Its Si is bonded to 2 Cu of the surface; 2 of its H are each bonded to 1 Cu of the surface; 1 of its N is bonded to 1 Cu of the surface.", "structure_from": "r²SCAN+rVV10 in our DFT code relaxed it, after a search with a learned potential. It's the lowest structure found in which the adsorbate stays whole, and its reactions, which may lead lower, weren't searched for. In that functional it lies at -1.80 eV from the clean slab and the free adsorbate.", "series": ["Core levels after adsorption of the disubstituted silanes, SiH2X2, on bare Cu(111), changing the group X", "Core levels after adsorption of SiH2(NEt2)2 on the close-packed faces of bare metals, changing the metal", "Core levels after adsorption of SiH2(NEt2)2 on the metals, nitrides and oxides that meet in selective deposition, changing the surface"], "slab": "The slab was cut from the bulk crystal, with 4 atomic layers. The lowest 2 are held at the bulk's places. Its pattern was then repeated in a wider cell. Here its cell has 108 Cu, Si, 22 H, 8 C and 2 N in all, on 1.48 nm², which makes 0.67 of the added species per nm².", "definition": "A binding energy is the energy that takes one electron out of that atom's core shell, with the other electrons relaxed and the nuclei held, as in the main line of an X-ray photoelectron spectrum (XPS). It counts from the Fermi level. For a shift from a gas, the clean face's work function is added. A shift is this line less the other, so that a positive one is a higher binding energy. Its initial-state part is the change in the depth of the shell's Kohn–Sham level without a hole, and its final-state part is the rest, which is negative where the hole is better screened. Satellites, multiplets and vibrations are left out.", "method": "Plane-wave PAW DFT in VASP 6.6.1, in r²SCAN, RPBE and PBEsol, all on that one structure, with a cutoff of 450 eV, real-space projectors, Gaussian smearing of 0.15 eV, a shifted 3×3 mesh, and the Coulomb kernel cut off across the vacuum. The PAW files are Cu, Si_GW, H, C and N_GW. Each energy is the difference of two self-consistent total energies, with and without the hole (ΔSCF). The hole is spherical and has no spin, and the rest of the core is frozen. The runs have no spin. The electron goes to the Fermi level. Our own classical correction, for a charge and its mirror image with the calculated dipole, takes out the repulsion of the hole's periodic images. Charges are Bader's, from critic2, and count the hole's own. They're only a rough guide to a shift, since a hole makes its atom's basin swell, and the border between two atoms of one element moves easily. So a species' gain of Bader electrons overstates what the hole draws from the slab, most of all where its atom is bonded to the surface. A bond here is a distance within about 0.4 Å of the sum of two covalent radii.", "scale": "The calculation gives only differences, so each functional is made to match one measured line of each element, which no shift depends on: Si 2p3/2 at 107.1 eV in SiH4 gas (our estimate from the 107.3 eV that Ozaki et al., 2016 give for Si 2p, which we take for the doublet's centre); N 1s at 405.52 eV in NH3 gas (as given by Jana and Herbert, 2023); C 1s at 290.84 eV in CH4 gas (as given by Wang and Chong, 2025); Cu 2p3/2 at 932.7 eV from the Fermi level in copper (as given by the X-Ray Data Booklet).", "known_errors": "Our lab check was on faces of metals, clean and with atoms or small molecules. r²SCAN missed 19 measured shifts of the substrate's own top atoms by 0.07 eV on average, or 20% of their mean size (RPBE by 0.06 eV and PBEsol by 0.06 eV), and by 0.1 at most, and had the right sign in 15 of the 15 of 0.2 eV or more. It missed 34 binding energies by 0.20 eV on average, or 0.05% (RPBE by 0.26 eV and PBEsol by 0.27 eV), and by 0.7 at most. In a change of those from one species or surface to another it missed by 0.29 eV, or 23% of the changes' mean size. That met our own marks. It had no case like this one, with such a species on this sort of substrate, so these values' errors may be larger. On the molecules by which we chose the PAW files, r²SCAN's shifts differed on average from those of all-electron PySCF, whose whole core relaxes, by 0.18 eV for Si (7%; 6 molecules; 0.11 eV in the final-state part alone), 0.04 eV for N (1%; 8 molecules; 0.02 eV in the final-state part alone), 0.05 eV for C (1%; 10 molecules; 0.03 eV in the final-state part alone) and 0.09 eV for Cu (16%; 3 molecules; 0.10 eV in the final-state part alone). In tests on Al, Cu or Ru, a line moved by 0.02 eV on average and 0.07 at most with the holes twice as far apart, at the same coverage (6 holes, in PBEsol); by 0.01 eV on average and 0.02 at most with a finer k-mesh (6 holes, in PBEsol); by 0.04 eV on average and 0.14 at most with a cutoff of 600 eV and exact projectors (6 holes, in r²SCAN). At the top of a tall species the holes' distance moved one by 0.11 eV. No thicker slab of a metal was tested. No shift of a surface species from a free molecule was checked against measurements, and such a one also has the error of the face's vacuum level. The lines are for this coverage, and include the field of the species in the other cells. In three PBEsol tests outside metals, a quarter of the coverage moved a line by 0.14 to 0.37 eV, or 14 to 27% of the species' change to the vacuum level. A line also depends on its structure: bonds 0.02 Å shorter moved one molecule's Hf 4f by 0.22 eV.", "substrate": {"about": "Its own lines are of a hole in a supercell of 64 atoms of the bulk crystal, at the slab's calculated lattice. The scales' crystals have lattices of their own, so even a pure metal's line can differ a little from the one that sets its scale.", "binding_energy_eV": {"Cu 2p3/2": {"r²SCAN": 932.8, "RPBE": 932.81, "PBEsol": 932.81}}, "clean_face's_work_function_eV": {"r²SCAN": 4.85, "RPBE": 4.61, "PBEsol": 4.92}, "work_function_with_the_species_in_r²SCAN_eV": 3.77}, "lines": [{"line": "Si 2p3/2", "atom": "Si1", "which_is": "Si in SiH2(NEt2)2, bonded to 2 H and 2 N, and to 2 Cu of the surface", "atoms_like_it_with_itself": 1, "bond_lengths_ang": {"H": [1.63, 1.63], "N": [1.71, 1.79], "surface Cu": [2.34, 2.36]}, "height_over_the_clean_face's_outermost_heavy_atom_ang": 2.0, "binding_energy_eV": {"r²SCAN": 100.73, "RPBE": 100.74, "PBEsol": 100.7}, "shifts": [{"from": "free SiH2(NEt2)2's Si bonded to 2 H and 2 N", "eV": {"r²SCAN": -0.53, "RPBE": -0.68, "PBEsol": -0.44}, "initial-state_part_in_r²SCAN_eV": 2.24, "final-state_part_in_r²SCAN_eV": -2.77}], "in_r²SCAN": {"bader_charge_without_and_with_the_hole_e": [2.52, 1.67], "species'_gain_of_bader_electrons_with_the_hole": 0.93, "correction_for_the_hole's_images_already_included_eV": -0.01}}, {"line": "N 1s", "atom": "N2", "which_is": "N in SiH2(NEt2)2, bonded to 2 C and Si, and to Cu of the surface", "atoms_like_it_with_itself": 1, "bond_lengths_ang": {"C": [1.48, 1.49], "Si": [1.79], "surface Cu": [2.24]}, "height_over_the_clean_face's_outermost_heavy_atom_ang": 2.4, "binding_energy_eV": {"r²SCAN": 398.61, "RPBE": 398.66, "PBEsol": 398.74}, "shifts": [{"from": "free SiH2(NEt2)2's N bonded to 2 C and Si", "eV": {"r²SCAN": -0.06, "RPBE": -0.2, "PBEsol": -0.03}, "initial-state_part_in_r²SCAN_eV": 2.38, "final-state_part_in_r²SCAN_eV": -2.44}], "in_r²SCAN": {"bader_charge_without_and_with_the_hole_e": [-1.46, -1.3], "species'_gain_of_bader_electrons_with_the_hole": 0.57, "correction_for_the_hole's_images_already_included_eV": -0.03}}, {"line": "C 1s", "atom": "C3", "which_is": "C in SiH2(NEt2)2, bonded to 2 H, N and C", "atoms_like_it_with_itself": 4, "bond_lengths_ang": {"H": [1.09, 1.1], "N": [1.46], "C": [1.52]}, "height_over_the_clean_face's_outermost_heavy_atom_ang": 3.9, "binding_energy_eV": {"r²SCAN": 285.9, "RPBE": 285.92, "PBEsol": 285.85}, "shifts": [{"from": "free SiH2(NEt2)2's C bonded to 2 H, N and C", "eV": {"r²SCAN": -0.41, "RPBE": -0.55, "PBEsol": -0.41}, "initial-state_part_in_r²SCAN_eV": 1.25, "final-state_part_in_r²SCAN_eV": -1.66}], "in_r²SCAN": {"bader_charge_without_and_with_the_hole_e": [0.38, -0.74], "species'_gain_of_bader_electrons_with_the_hole": 0.47, "range_of_the_like_atoms'_initial-state_shifts_from_this_one_eV": [-0.11, 0.19], "correction_for_the_hole's_images_already_included_eV": -0.1}}, {"line": "N 1s", "atom": "N4", "which_is": "N in SiH2(NEt2)2, bonded to 2 C and Si", "atoms_like_it_with_itself": 1, "bond_lengths_ang": {"C": [1.46, 1.46], "Si": [1.71]}, "height_over_the_clean_face's_outermost_heavy_atom_ang": 3.2, "binding_energy_eV": {"r²SCAN": 398.3, "RPBE": 398.33, "PBEsol": 398.4}, "shifts": [{"from": "free SiH2(NEt2)2's N bonded to 2 C and Si", "eV": {"r²SCAN": -0.4, "RPBE": -0.56, "PBEsol": -0.4}, "initial-state_part_in_r²SCAN_eV": 1.63, "final-state_part_in_r²SCAN_eV": -2.03}], "in_r²SCAN": {"bader_charge_without_and_with_the_hole_e": [-1.56, -1.34], "species'_gain_of_bader_electrons_with_the_hole": 0.53, "correction_for_the_hole's_images_already_included_eV": -0.06}}, {"line": "C 1s", "atom": "C5", "which_is": "C in SiH2(NEt2)2, bonded to 3 H and C", "atoms_like_it_with_itself": 4, "bond_lengths_ang": {"H": [1.09, 1.09, 1.09], "C": [1.52]}, "height_over_the_clean_face's_outermost_heavy_atom_ang": 4.9, "doubt": "With a hole in every cell the work function is under 2 eV, so the species probably draws too many electrons. In one such test, putting the holes twice as far apart cut those by 30%, and the line by 0.11 eV. The hole draws much of an electron from the slab, although it lies over 4 Å above the surface. That state may be weak in a spectrum, whose main line would then lie higher.", "binding_energy_eV": {"r²SCAN": 285.35, "RPBE": 285.46, "PBEsol": 285.35}, "shifts": [{"from": "free SiH2(NEt2)2's C bonded to 3 H and C", "eV": {"r²SCAN": 0.0, "RPBE": -0.09, "PBEsol": 0.04}, "initial-state_part_in_r²SCAN_eV": 1.21, "final-state_part_in_r²SCAN_eV": -1.21}], "in_r²SCAN": {"bader_charge_without_and_with_the_hole_e": [-0.02, -1.08], "species'_gain_of_bader_electrons_with_the_hole": 0.41, "range_of_the_like_atoms'_initial-state_shifts_from_this_one_eV": [-0.16, 0.16], "correction_for_the_hole's_images_already_included_eV": -0.24}}, {"line": "Cu 2p3/2", "atom": "Cu6", "which_is": "surface Cu bonded to H and 9 Cu, and to Si of the species", "atoms_like_it_with_itself": 2, "bond_lengths_ang": {"H": [1.64], "Cu": "2.50 to 2.61", "species Si": [2.36]}, "height_over_the_clean_face's_outermost_heavy_atom_ang": 0.0, "binding_energy_eV": {"r²SCAN": 933.27, "RPBE": 933.27, "PBEsol": 933.28}, "shifts": [{"from": "the substrate's own line", "eV": {"r²SCAN": 0.46, "RPBE": 0.46, "PBEsol": 0.47}, "initial-state_part_in_r²SCAN_eV": 0.62, "final-state_part_in_r²SCAN_eV": -0.16}], "in_r²SCAN": {"bader_charge_without_and_with_the_hole_e": [-0.01, 0.5], "correction_for_the_hole's_images_already_included_eV": 0.0}}, {"line": "Cu 2p3/2", "atom": "Cu7", "which_is": "surface Cu bonded to 9 Cu, and to N of the species", "atoms_like_it_with_itself": 1, "bond_lengths_ang": {"Cu": "2.50 to 2.62", "species N": [2.24]}, "height_over_the_clean_face's_outermost_heavy_atom_ang": 0.2, "binding_energy_eV": {"r²SCAN": 932.56, "RPBE": 932.56, "PBEsol": 932.56}, "shifts": [{"from": "the substrate's own line", "eV": {"r²SCAN": -0.24, "RPBE": -0.25, "PBEsol": -0.25}, "initial-state_part_in_r²SCAN_eV": -0.29, "final-state_part_in_r²SCAN_eV": 0.05}], "in_r²SCAN": {"bader_charge_without_and_with_the_hole_e": [0.14, 0.64], "correction_for_the_hole's_images_already_included_eV": 0.0}}], "agreement_of_the_functionals": {"shifts_whose_sign_they_agree_on": 5, "shifts_whose_sign_they_disagree_on": 0, "other_shifts_within_0.1_eV_of_zero_in_one_or_more": 2, "their_mean_span": "0.12 eV, or 41% of the shifts' mean size"}, "clean_face's_top_atoms'_binding_energies_in_r²SCAN_eV": ["Cu bonded to 9 Cu, 0.0 Å deep: 932.48", "Cu bonded to 12 Cu, 2.0 Å deep: 932.77"], "structure": {"about": "In Å, with z along the outward normal. The atoms with lines are numbered, and the rest of the species and the slab's nearest atoms follow.", "cell_ang": [[13.081, 0.0, 0.0], [-6.541, 11.329, 0.0], [0.0, 0.0, 22.0]], "atoms": ["Si1 0.00 0.00 0.00", "N2 1.74 0.00 0.40", "C3 -1.58 -1.25 1.89", "N4 -1.23 -0.01 1.20", "C5 -2.22 1.49 2.93", "Cu6 -0.18 -1.32 -1.95", "Cu7 2.09 -0.02 -1.82", "H -0.07 1.59 -0.34", "H -0.03 -1.60 -0.34", "C 1.97 1.46 2.45", "C 2.30 1.25 0.98", "C 2.23 -1.22 1.10", "C 3.74 -1.28 1.27", "H 0.89 1.45 2.61", "H 2.41 0.70 3.09", "H 2.35 2.43 2.77", "H 1.91 2.09 0.39", "H 3.38 1.25 0.82", "H 1.75 -1.29 2.09", "H 1.90 -2.08 0.52", "H 4.12 -0.55 1.98", "H 4.25 -1.12 0.31", "H 4.02 -2.28 1.62", "C -2.10 1.13 1.46", "C -3.00 -1.73 1.63", "H -1.25 1.70 3.37", "H -2.70 0.70 3.51", "H -2.84 2.39 3.04", "H -3.10 0.94 1.05", "H -1.72 1.99 0.90", "H -0.88 -2.03 1.56", "H -1.42 -1.13 2.97", "H -3.75 -1.03 2.01", "H -3.18 -1.85 0.55", "H -3.17 -2.70 2.11", "Cu -0.18 1.29 -1.95", "Cu 4.24 -1.29 -2.00", "Cu 2.06 2.55 -2.02", "Cu -0.87 -2.53 -4.02", "Cu 4.24 1.26 -2.01", "Cu -0.15 -3.83 -2.00", "Cu -0.86 -0.02 -3.99", "Cu 1.31 -1.26 -3.98", "Cu -2.37 -2.56 -2.01", "Cu -2.37 -0.02 -2.00", "Cu 3.46 -0.01 -3.99", "Cu 2.06 -2.59 -2.02", "Cu 1.31 1.23 -3.98", "Cu -0.15 3.79 -2.00", "Cu -4.53 -1.28 -1.99", "Cu -2.38 2.53 -2.01", "Cu -6.69 -0.02 -1.99", "Cu -4.52 1.24 -1.98", "Cu 6.40 -2.54 -1.99", "Cu -4.52 -3.80 -1.99", "Cu 4.22 -3.81 -1.99", "Cu -3.05 -1.28 -4.03", "Cu 1.30 -3.79 -4.03"]}, "run_times": ["the ground state of a slab in VASP, in PBEsol and then RPBE and then r²SCAN (141 atoms): 7,081 s on 16 vCPUs (AMD EPYC).", "a core hole of a slab in VASP, in PBEsol and then RPBE and then r²SCAN, 7 runs (141 atoms): 4,256 to 8,256 s each on 16 vCPUs (AMD EPYC, Intel Xeon)."]}